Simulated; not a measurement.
{"formula": "Ca2RuAgN", "space_group": "P4/mmm", "property": "plasma frequency and Fermi velocity", "method": {"name": "r²SCAN", "program": "The DFT code and BoltzTraP2 26.3.1", "known_error": "In our tests on 28 metals, its plasma frequencies missed the measured ones by 13% in the median and were mostly too high, most of all in the magnets Fe and FeSn, at 1.7 and 2.6 times the measured."}, "notes": ["BoltzTraP2 interpolated the bands from 195 irreducible k-points. The sums over the Fermi surface are at 300 K, without spin–orbit coupling. The plasma frequency is Drude's, unscreened. All electrons are taken to have one mean free path λ, which isn't calculated. Correlations that make electrons heavier are left out."], "structure": {"cell": {"a": 5.042, "c": 3.77}, "sites": [["Ca", "2e", 0, 0.5, 0.5], ["Ru", "1a", 0, 0, 0], ["Ag", "1c", 0.5, 0.5, 0], ["N", "1b", 0, 0, 0.5]], "relaxed_in": "r²SCAN", "starting_structure": "a calculated one from the Alexandria database"}, "values": {"plasma_frequency_eV": 4.81, "rms_fermi_velocity_1e5_m_per_s": 6.62, "resistivity_times_mean_free_path_1e-16_ohm_m2": 14.6, "lowest_plasma_frequency_eV": 2.84, "highest_plasma_frequency_eV": 7.29, "resistivity_times_mean_free_path_along_best_axis_1e-16_ohm_m2": 6.52, "resistivity_times_mean_free_path_along_worst_axis_1e-16_ohm_m2": 38.5}, "ground_state": {"method": "r²SCAN", "program": "dft", "energy_above_hull_meV_per_atom": 65, "magnetic_order": "none"}, "notes_on_the_results": {"notes": ["The plasma frequency is 2.84 eV in the ab plane and 7.29 along c, with a root mean square of 4.81. On their own k-mesh, these sums have 0.39 states per eV and atom at the Fermi level.", "The resistivity times λ is 38.5 × 10⁻¹⁶ Ω m² in the ab plane and 6.52 along c, with a harmonic mean of 14.6."]}, "run_times": {"this_property": ["r²SCAN single point with band energies, 3 runs (5 atoms, 448 k-points): from 9 s (bands at 90 k-points) to 11 s (bands at 320 k-points) on 4 vCPUs (AMD EPYC), summing to 31 s.", "BoltzTraP2, band interpolation and Boltzmann transport, 2 runs (5 atoms, 5 bands): 8 s (90 irreducible k-points) and 9 s (195 irreducible k-points) on 4 vCPUs (AMD EPYC).", "Together these used 3.2 vCPU-minutes."]}}